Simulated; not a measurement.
{"formula": "SrMn(PO4)2", "space_group": "C2/m", "property": "Bader charges", "method": {"name": "r²SCAN+U (U = 1.7 eV on Mn), with Bader's analysis of the density", "program": "our DFT code", "known_error": "In our tests on over 100 crystals, our DFT code's and VASP's mean charges of an element differed by 0.01 e in the median, and by about 0.3 e at most, in perchlorates, where our DFT code's match a calculation with all the electrons."}, "notes": ["Sites are numbered by element in the order of the structure's list, and are given only where an element's atoms differ by 0.05 e or more.", "A Bader charge is not an oxidation state: in a salt it's usually smaller, and in an alloy it also counts how the atoms share the space.", "Our own script averages the atoms' charges, and gives any maximum of the density on a bond between two like atoms of a non-metal or metalloid to those atoms.", "The remaining notes are on the crystal's structure and ground state.", "In our tests on oxides, the gap in r²SCAN with a U missed measured ones by 0.5 eV on average, and was about as often too wide as too narrow.", "r²SCAN+U can choose the wrong magnetic order, or give one to a crystal that really has none."], "structure": {"cell": {"a": 7.866, "b": 5.122, "c": 7.31, "beta": 94.16}, "sites": [["Sr", "2a", 0, 0, 0], ["Mn", "2c", 0, 0, 0.5], ["P", "4i", 0.3686, 0, 0.7062], ["O", "4i", 0.2338, 0, 0.5455], ["O", "4i", 0.3086, 0, 0.8976], ["O", "8j", 0.017, 0.2535, 0.3115]], "relaxed_in": "r²SCAN+U (U = 1.7 eV on Mn)", "starting_structure": "a calculated one from the Open Quantum Materials Database"}, "values": {"mean_charges_e": {"Sr": 1.73, "Mn": 2.14, "P": 3.88, "O": -1.45}, "charges_of_unlike_sites_e": {"O1": -1.41, "O2": -1.56, "O3": -1.43}, "mean_basin_volumes_Å3": {"Sr": 17.5, "Mn": 6.5, "P": 2.8, "O": 14.6}}, "ground_state": {"method": "r²SCAN+U", "program": "our DFT code", "energy_above_hull_meV_per_atom": 0, "magnetic_order": "antiferromagnetic"}, "run_times": {"this_property": ["Our DFT code, r²SCAN+U single point with Bader charges (24 atoms, 144 k-points, spin-polarised): 27 s on 16 vCPUs (AMD EPYC)."]}}